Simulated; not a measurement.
{"formula": "C6H4Cl2MnN2", "space_group": "P2_1/c", "property": "relaxed structure and formation energy", "method": {"name": "r²SCAN+rVV10", "program": "dft", "known_error": "On molecular and organic crystals with hydrogen in our tests, none with a Hubbard U, it put 14 formation energies 0.1 eV per atom below their measured enthalpies, and made volumes 5% too small, on average. Its competing phases and elements may have used one too. Put on one zero, their energies agreed within 0.13 meV per atom in nine of ten, but about one magnetic run in fifty ended in another state."}, "notes": ["The hull is built from a list of measured and predicted phases of these elements, in the same method. Most of those were relaxed by a learned potential and then loosely by DFT, which in a few left the potential's cell as it was.", "In our tests the cohesive energies of 22 transition metals missed by 0.4 eV per atom on average, and a compound carries its elements' errors in proportion.", "The formation energy leaves out zero-point energy, which matters with so much hydrogen.", "An organic compound can lie far above the hull and still keep, since its bonds change only over high barriers.", "The groups are judged by their atoms' distances, and leave out bonds to metals.", "A label such as C1 counts that element's sites, in the structure's order.", "The formation energy is relative to antiferromagnetic δ-Mn (lower in r²SCAN+rVV10 than its usual form), graphite, N₂ molecules, H₂ molecules and Cl₂ molecules.", "Another structure of this formula may hold other molecules, as an isomer does, and then isn't a form of the same compound.", "Its gap is called direct or indirect in the zone of the magnetic cell, which is twice as large as the crystal's primitive cell and folds its bands.", "Without a U, the gap in r²SCAN+rVV10 of a compound with moments on an open d shell can be several times too narrow.", "r²SCAN+rVV10 can choose the wrong magnetic order, or give one to a crystal that really has none."], "structure": {"cell": {"a": 3.621, "b": 14.496, "c": 16.369, "beta": 92.72}, "sites": [["Mn", "4e", 0.2423, 0.1132, 0.4773], ["C", "4e", 0.217, 0.2077, 0.8749], ["C", "4e", 0.2399, 0.0513, 0.8207], ["C", "4e", 0.2544, 0.1484, 0.8086], ["C", "4e", 0.2715, 0.1652, 0.2917], ["C", "4e", 0.3072, 0.1858, 0.7312], ["C", "4e", 0.3136, 0.2194, 0.223], ["N", "4e", 0.2272, 0.5276, 0.3306], ["N", "4e", 0.2278, 0.2008, 0.3663], ["H", "4e", 0.1796, 0.1813, 0.9359], ["H", "4e", 0.2745, 0.0907, 0.2874], ["H", "4e", 0.3407, 0.1409, 0.6792], ["H", "4e", 0.352, 0.187, 0.1645], ["Cl", "4e", 0.2434, 0.7029, 0.9586], ["Cl", "4e", 0.266, 0.5103, 0.0901]], "relaxed_in": "r²SCAN+rVV10", "before_relaxation": {"source": "a measured one from the Crystallography Open Database", "space_group": "Pnma", "cell": {"a": 16.534, "b": 3.693, "c": 14.46}, "sites": [["Mn", "4c", 0.0156, 0.25, 0.1149], ["C", "4c", 0.1067, 0.25, 0.295], ["C", "4c", 0.1515, 0.25, 0.4574], ["C", "4c", 0.1706, 0.25, 0.3589], ["C", "4c", 0.2009, 0.25, 0.1746], ["C", "4c", 0.2514, 0.25, 0.3297], ["C", "4c", 0.267, 0.25, 0.2356], ["N", "4c", 0.1251, 0.25, 0.2064], ["N", "4c", 0.1366, 0.25, 0.5372], ["H", "4c", 0.0484, 0.25, 0.3151], ["H", "4c", 0.2107, 0.25, 0.1058], ["H", "4c", 0.2971, 0.25, 0.3765], ["H", "4c", 0.324, 0.25, 0.2135], ["Cl", "4c", 0.0527, 0.25, 0.7981], ["Cl", "4c", 0.4098, 0.25, 0.5197]]}}, "values": {"formation_energy_eV_per_atom": -0.255, "energy_above_hull_meV_per_atom": 253, "cohesive_energy_eV_per_atom": 5.01, "band_gap_eV": 2.05, "gap_is_direct": false, "least_direct_gap_eV": 2.07, "density_g_per_cm3": 1.78, "volume_Å3_per_atom": 14.3, "magnetic_order": "antiferromagnetic", "kind_of_order_is_decided_in_this_method": true, "net_moment_μB_per_formula_unit": 0.0, "covalent_groups_of_non_metals_per_formula_unit": {"C6H4N2": 1}, "dimensions_of_bonding": 1, "is_polar": false, "nearest_neighbours_Å": {"C–H": 1.08, "C–N": 1.16, "C–C": 1.38, "Mn–N": 2.22, "Mn–Cl": 2.46}, "neighbours": {"Mn": "1 N at 2.22 Å and 5 Cl at 2.46 to 2.61 Å [MnNCl₅ octahedron, angles 84 to 95°]", "C1 and C4": "1 H at 1.08 Å, 1 N at 1.33 to 1.34 Å and 1 C at 1.39 to 1.40 Å (N–C–C 122 to 123°)", "C2": "1 N at 1.16 Å and 1 C at 1.42 Å (N–C–C 180°)", "C3": "3 C (2 at 1.40 and 1 at 1.42 Å)", "C5 and C6": "1 H at 1.08 Å and 2 C at 1.38 to 1.40 Å (C–C–C 118 to 119°)", "N1": "1 C at 1.16 Å", "N2": "2 C at 1.33 and 1.34 Å (119° apart) and 1 Mn at 2.22 Å", "H1, H2, H3 and H4": "1 C at 1.08 Å", "Cl1": "2 Mn at 2.46 Å (95° apart)", "Cl2": "3 Mn (1 at 2.57, 1 at 2.58 and 1 at 2.61 Å)"}, "shortest_distances_of_other_pairs_Å": {"Mn–Mn": 3.62}, "lowest_mixture_of_other_formulas": [{"formula": "Mn(NH3)2Cl2", "space_group": "C2/m", "share_of_atoms": 0.489, "formation_energy_eV_per_atom": -0.808, "structure_is_from": "the Materials Project"}, {"formula": "C", "share_of_atoms": 0.4}, {"formula": "MnCl2", "space_group": "R-3m", "share_of_atoms": 0.067, "formation_energy_eV_per_atom": -1.669, "structure_is_from": "the Materials Project"}, {"formula": "N2", "space_group": "P4_2/mnm", "share_of_atoms": 0.044, "formation_energy_eV_per_atom": -0.047, "structure_is_from": "the Materials Project"}], "energy_above_that_mixture_meV_per_atom": 253}, "measured": ["The calculation began from the structure of COD 7232984 (Heine et al., CrystEngComm, 2019, doi:10.1039/C9CE00412B)."], "notes_on_the_results": {"notes": ["DFT reaches this structure both by itself and after a learned potential has taken the relaxation's first steps. No distortion of lower symmetry was looked for, except any that an order of spins or orbitals brings, so the crystal may be unstable against one.", "The crystal's relaxation began in space group Pnma with 60 atoms in the primitive cell, and didn't keep that symmetry.", "Through its 1 N and 5 Cl, Mn shares edges with 4 Mn. That count leaves out C.", "The strongest bonds, judged by their lengths, form chains, and the shortest contact between those is H–Cl at 2.64 Å. Between atoms other than H it is C–N at 3.30 Å.", "Another structure of this formula, a measured one (COD 7232984) in space group Pnma, is level with the crystal, and has nearly the same volume."]}, "run_times": {"relaxation_and_ground_state": ["The learned potential PET-OMat, first guess at the structure, which DFT may not use (60 atoms): 2.0 min on 4 vCPUs (AMD EPYC).", "r²SCAN+rVV10 single point, 14 runs (spin-polarised): from 17 s (60 atoms, 10 k-points) to 51 s (120 atoms, 8 k-points, light settings) on 16 vCPUs (AMD EPYC), summing to 6.8 min.", "r²SCAN+rVV10 relaxation, 5 runs (spin-polarised): from 43 s (60 atoms, 48 k-points, 2 steps) to 3.2 min (120 atoms, 24 k-points, 14 steps) on 16 vCPUs (AMD EPYC), summing to 6.6 min.", "r²SCAN+rVV10 single point with band energies, 2 runs (120 atoms, 24 k-points, spin-polarised): 2.9 min (bands at 44 k-points) and 4.6 min (bands at 73 k-points) on 16 vCPUs (AMD EPYC).", "Together these used 5.7 vCPU-hours."]}}